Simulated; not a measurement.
{"formula": "Pt2MnAl", "space_group": "P4/mmm", "property": "magnetic ground state among collinear orders", "method": {"name": "r²SCAN", "program": "dft", "known_error": "On metals of V to Ni other than oxides and halides in our tests, it told rightly whether a magnet has a net moment or is an antiferromagnet in 82 of 96, made strong magnets' net moments 14% too large on average, and gave moments to 13 of 22 that have no magnetic order. Its competing phases and elements may have used any of our builds. Put on one zero, their energies agreed within 0.13 meV per atom in nine of ten, but about one magnetic run in fifty ended in another state."}, "notes": ["The moments are spins alone, and a site's is that within a sphere whose radius is about 0.4 of its atom's shortest bond.", "The values with spin–orbit coupling rest on a further run, with no atom moved and the spins started along c. All the others leave it out.", "Plain r²SCAN's moments in the antiferromagnetic metals that we tested were about right where the measured ones are large, but 1 to 2 μB too high where those are about 2 μB or less. Plain r²SCAN also gives moments, small or large, to many metals that have no magnetic order."], "caution": "Some of these results are doubtful; see the notes after them.", "structure": {"cell": {"a": 4.019, "c": 3.591}, "sites": [["Pt", "2e", 0, 0.5, 0.5], ["Mn", "1a", 0, 0, 0], ["Al", "1c", 0.5, 0.5, 0]], "relaxed_in": "r²SCAN", "starting_structure": "a calculated one from the Open Quantum Materials Database"}, "values": {"magnetic_order": "antiferromagnetic", "kind_of_order_is_decided_in_this_method": true, "net_moment_μB_per_formula_unit": 0.0, "site_moments_μB": {"Mn": [3.97, -3.97]}, "with_spin_orbit": {"sizes_of_spin_moments_μB": {"Mn": 3.96}}, "without_it_on_the_same_k_points": {"sizes_of_spin_moments_μB": {"Mn": 3.97}}, "list_of_orders": [{"order": "the ground state's order (spins opposed in none of the Mn–Mn pairs at 3.60 Å and all at 4.02 Å)", "energy_meV_per_magnetic_atom": -136}, {"order": "spins opposed in all of the Mn–Mn pairs at 3.60 Å and none at 4.02 Å", "energy_meV_per_magnetic_atom": -58}, {"order": "spins opposed in none of the Mn–Mn pairs at 3.60 Å and half at 4.02 Å", "energy_meV_per_magnetic_atom": -37}, {"order": "spins opposed in half of the Mn–Mn pairs at 3.60 Å and none at 4.02 Å", "energy_meV_per_magnetic_atom": -36}, {"order": "parallel spins", "energy_meV_per_magnetic_atom": 0}]}, "ground_state": {"method": "r²SCAN", "program": "dft", "energy_above_hull_meV_per_atom": 20}, "notes_on_the_results": {"notes": ["By their coarse meshes of k-points, the list's energies can be several meV off.", "Spins are parallel out to 3.59 Å, and opposed in all of the Mn–Mn pairs at 4.02 Å and in all at 5.39 Å. The spins form alternating (110) layers, 2.8 Å apart.", "This is the lowest state found from nine collinear starts. The list's distances and energies, per Mn, are from rougher runs with fewer k-points, on the structure relaxed from parallel spins. With the two compared states relaxed and with the full k-points, this state lies 131 meV per Mn below parallel spins. The list leaves out further states, from +13.7 up."]}}